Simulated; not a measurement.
{"formula": "MgInMoO4", "space_group": "Imma", "property": "core-level binding energy in X-ray photoemission", "of": {"line": "Mg 2p3/2"}, "method": {"name": "r²SCAN+U (U = 2.7 eV on Mo) without the valence electrons' spin–orbit coupling, with a core electron taken out of one atom in a supercell of 84 atoms, and the valence electrons relaxed (ΔSCF)", "program": "dft", "known_error": "We have set no line with a U against a measurement. Without one, r²SCAN's own energies in crystals with a gap were usually too high, by up to 1.3 eV for a 1s line and 3.8 for others."}, "notes": ["The spins were started in the crystal's antiferromagnetic order.", "Counted from the valence band's top, an energy tells as much of that top as of the atom's charge, and a spectrum that is counted from the Fermi level would lie higher.", "The energies are the calculation's own, with no measured line to set their scale. In the supercell, the DFT code's search for a lower state of the electrons was off. Satellites, vibrations and surfaces are left out.", "The remaining notes are on the crystal's structure and ground state.", "The gap in r²SCAN+U may be too narrow, but a U on Mo or W can also open a gap in a crystal that is really a metal.", "r²SCAN+U can choose the wrong magnetic order, or give one to a crystal that really has none."], "caution": "The crystal's structure or ground state is in some doubt; see the notes after the results.", "values": {"binding_energy_from_the_valence_band_top_eV": 50.47, "counted_from": "the valence band's top"}, "structure": {"cell": {"a": 6.344, "b": 6.128, "c": 8.976}, "sites": [["Mg", "4e", 0, 0.25, 0.6245], ["In", "4c", 0.25, 0.25, 0.25], ["Mo", "4a", 0, 0, 0], ["O", "8h", 0, 0.0089, 0.2393], ["O", "8i", 0.2397, 0.25, 0.0063]], "relaxed_in": "r²SCAN+U (U = 2.7 eV on Mo)", "starting_structure": "a calculated one from the Alexandria database"}, "ground_state": {"method": "r²SCAN+U", "program": "dft", "energy_above_hull_meV_per_atom": 28, "magnetic_order": "antiferromagnetic"}, "notes_on_the_results": {"notes": ["The same calculation in plain r²SCAN gives 51.53 eV.", "The hole leaves the supercell charged. The DFT code adds 0.48 eV for its periodic images, with the electrons' permittivity of 4.2 to 4.5 that it gives in PBEsol+U.", "The remaining notes are on the crystal's structure and ground state.", "A U works against bonds between atoms of Mo or W, and favours moments in their place. In this crystal, atoms of Mo or W have moments, and their polyhedra share edges or faces. Not all such neighbours really bond. But if these do, their moments, their couplings and the gap may be false, and a form with shorter bonds may be more stable. An oxide may also seem much more stable than it is: of 36 with such moments, the U lowered the energy above the hull in 28, and by over 100 meV per atom in 11."]}, "run_times": {"this_property": ["r²SCAN+U single point (28 atoms, 15 k-points, spin-polarised): 22 s on 4 vCPUs (Intel Xeon).", "PBEsol+U DFPT permittivity and Born charges with their ground state (28 atoms, 64 k-points, further k-points of its own for the field's response, spin-polarised): 95 s on 16 vCPUs (Intel Xeon).", "pydefect, image-charge correction: 2 s on 4 vCPUs (AMD EPYC).", "r²SCAN+U ΔSCF core-level binding energy from a ground state and a core-hole run (84 atoms, 5 k-points, spin-polarised): 3.4 min on 16 vCPUs (Intel Xeon).", "r²SCAN single point (28 atoms, 15 k-points, spin-polarised): 20 s on 4 vCPUs (Intel Xeon).", "r²SCAN ΔSCF core-level binding energy from a ground state and a core-hole run (84 atoms, 5 k-points, spin-polarised): 87 s on 16 vCPUs (AMD EPYC).", "Together these used 1.8 vCPU-hours."]}}